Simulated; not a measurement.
{"series": "Responses to fields and strains: ZrO2 with n Si on cation sites and 2 uncompensated anion vacancies, in a cell of 32 formula units, stress-free", "what_changes": "the number n", "about": "These values are gathered from the members' own records, and the series may have further members that aren't given here. A pair of members is compared in the methods that have both. The methods disagree on it if two put it in opposite orders, each by more than any stated margin, and it's otherwise too close to tell if one is within that margin. Signs are counted likewise. A percentage is null where the mean size is within the margin. Agreement between methods doesn't show that they're right.", "quantities": [{"quantity": "the polar phase's mean static permittivity", "methods_and_checks": ["DFT, for one domain at 0 K, from structures that the learned potential PET-MAD proposed. Each functional has its own relaxations. Against measurements, the static permittivity of stress-free cells in r²SCAN+rVV10 had errors of −31 to +145% (8 values) in HfO2 and its alloys and −11 to +27% (6 values) in ZrO2 and its alloys."], "members": [{"member": "n = 0 (Zr32O62)", "r²SCAN+rVV10": 25.0, "r²SCAN": 25.8, "PBEsol": 26.2, "LDA": 24.5, "HSE06": 24.7}, {"member": "n = 1 (Zr31SiO62)", "r²SCAN+rVV10": 25.7, "r²SCAN": 26.7, "PBEsol": 26.8, "LDA": 25.3, "HSE06": 25.8}, {"member": "n = 2 (Zr30Si2O62)", "r²SCAN+rVV10": 25.4, "r²SCAN": 26.1, "PBEsol": 26.7, "LDA": 25.1, "HSE06": 25.1}], "agreement": {"margin": 0.3, "all methods": {"on_each_member's_sign": {"agree": 3, "disagree": 0}, "on_each_pair's_order": {"agree": 1, "disagree": 0, "too_close_to_tell": 2}}, "r²SCAN against r²SCAN+rVV10": {"on_each_member's_sign": {"agree": 3, "disagree": 0}, "on_each_pair's_order": {"agree": 1, "disagree": 0, "too_close_to_tell": 2}, "mean_difference": 0.833, "mean_absolute_difference_as_percent_of_the_mean_size": 3.3, "mean_absolute_difference_in_changes_between_members_as_percent_of_their_mean_size": 42.9}, "PBEsol against r²SCAN+rVV10": {"on_each_member's_sign": {"agree": 3, "disagree": 0}, "on_each_pair's_order": {"agree": 2, "disagree": 0, "too_close_to_tell": 1}, "mean_difference": 1.2, "mean_absolute_difference_as_percent_of_the_mean_size": 4.7, "mean_absolute_difference_in_changes_between_members_as_percent_of_their_mean_size": 28.6}, "LDA against r²SCAN+rVV10": {"on_each_member's_sign": {"agree": 3, "disagree": 0}, "on_each_pair's_order": {"agree": 2, "disagree": 0, "too_close_to_tell": 1}, "mean_difference": -0.4, "mean_absolute_difference_as_percent_of_the_mean_size": 1.6, "mean_absolute_difference_in_changes_between_members_as_percent_of_their_mean_size": 28.6}, "HSE06 against r²SCAN+rVV10": {"on_each_member's_sign": {"agree": 3, "disagree": 0}, "on_each_pair's_order": {"agree": 2, "disagree": 0, "too_close_to_tell": 1}, "mean_difference": -0.167, "mean_absolute_difference_as_percent_of_the_mean_size": 0.9, "mean_absolute_difference_in_changes_between_members_as_percent_of_their_mean_size": 57.1}}}, {"quantity": "the polar phase's e33, in C/m²", "methods_and_checks": ["DFT, for one domain at 0 K, from structures that the learned potential PET-MAD proposed. Each functional has its own relaxations. Signs are for an axis along the polarisation, as counted from the fluorite structure. This quantity wasn't checked against measurements in HfO2 or ZrO2."], "members": [{"member": "n = 0 (Zr32O62)", "r²SCAN+rVV10": -2.02, "r²SCAN": -1.82, "PBEsol": -1.91, "LDA": -2.17, "HSE06": -1.71}, {"member": "n = 1 (Zr31SiO62)", "r²SCAN+rVV10": -2.01, "r²SCAN": -1.77, "PBEsol": -1.92, "LDA": -2.18, "HSE06": -1.61}, {"member": "n = 2 (Zr30Si2O62)", "r²SCAN+rVV10": -1.32, "r²SCAN": -1.22, "PBEsol": -1.26, "LDA": -1.4, "HSE06": -1.21}], "agreement": {"margin": 0.015, "all methods": {"on_each_member's_sign": {"agree": 3, "disagree": 0}, "on_each_pair's_order": {"agree": 2, "disagree": 0, "too_close_to_tell": 1}}, "r²SCAN against r²SCAN+rVV10": {"on_each_member's_sign": {"agree": 3, "disagree": 0}, "on_each_pair's_order": {"agree": 2, "disagree": 0, "too_close_to_tell": 1}, "mean_difference": 0.18, "mean_absolute_difference_as_percent_of_the_mean_size": 10.1, "mean_absolute_difference_in_changes_between_members_as_percent_of_their_mean_size": 20.0}, "PBEsol against r²SCAN+rVV10": {"on_each_member's_sign": {"agree": 3, "disagree": 0}, "on_each_pair's_order": {"agree": 2, "disagree": 0, "too_close_to_tell": 1}, "mean_difference": 0.0867, "mean_absolute_difference_as_percent_of_the_mean_size": 4.9, "mean_absolute_difference_in_changes_between_members_as_percent_of_their_mean_size": 7.1}, "LDA against r²SCAN+rVV10": {"on_each_member's_sign": {"agree": 3, "disagree": 0}, "on_each_pair's_order": {"agree": 2, "disagree": 0, "too_close_to_tell": 1}, "mean_difference": -0.133, "mean_absolute_difference_as_percent_of_the_mean_size": 7.5, "mean_absolute_difference_in_changes_between_members_as_percent_of_their_mean_size": 12.9}, "HSE06 against r²SCAN+rVV10": {"on_each_member's_sign": {"agree": 3, "disagree": 0}, "on_each_pair's_order": {"agree": 2, "disagree": 0, "too_close_to_tell": 1}, "mean_difference": 0.273, "mean_absolute_difference_as_percent_of_the_mean_size": 15.3, "mean_absolute_difference_in_changes_between_members_as_percent_of_their_mean_size": 41.4}}}, {"quantity": "the polar phase's d33 with its plane clamped, in pm/V", "methods_and_checks": ["DFT, for one domain at 0 K, from structures that the learned potential PET-MAD proposed. Each functional has its own relaxations. Signs are for an axis along the polarisation, as counted from the fluorite structure. This quantity wasn't checked against measurements in HfO2 or ZrO2."], "members": [{"member": "n = 0 (Zr32O62)", "r²SCAN+rVV10": -6.04, "r²SCAN": -5.29, "PBEsol": -5.91, "LDA": -6.67, "HSE06": -4.7}, {"member": "n = 1 (Zr31SiO62)", "r²SCAN+rVV10": -5.86, "r²SCAN": -5.08, "PBEsol": -5.81, "LDA": -6.49, "HSE06": -4.42}, {"member": "n = 2 (Zr30Si2O62)", "r²SCAN+rVV10": -3.73, "r²SCAN": -3.51, "PBEsol": -3.72, "LDA": -3.94, "HSE06": -3.45}], "agreement": {"margin": 0.05, "all methods": {"on_each_member's_sign": {"agree": 3, "disagree": 0}, "on_each_pair's_order": {"agree": 3, "disagree": 0}}, "r²SCAN against r²SCAN+rVV10": {"on_each_member's_sign": {"agree": 3, "disagree": 0}, "on_each_pair's_order": {"agree": 3, "disagree": 0}, "mean_difference": 0.583, "mean_absolute_difference_as_percent_of_the_mean_size": 11.2, "mean_absolute_difference_in_changes_between_members_as_percent_of_their_mean_size": 24.2}, "PBEsol against r²SCAN+rVV10": {"on_each_member's_sign": {"agree": 3, "disagree": 0}, "on_each_pair's_order": {"agree": 3, "disagree": 0}, "mean_difference": 0.0633, "mean_absolute_difference_as_percent_of_the_mean_size": 1.2, "mean_absolute_difference_in_changes_between_members_as_percent_of_their_mean_size": 5.2}, "LDA against r²SCAN+rVV10": {"on_each_member's_sign": {"agree": 3, "disagree": 0}, "on_each_pair's_order": {"agree": 3, "disagree": 0}, "mean_difference": -0.49, "mean_absolute_difference_as_percent_of_the_mean_size": 9.4, "mean_absolute_difference_in_changes_between_members_as_percent_of_their_mean_size": 18.2}, "HSE06 against r²SCAN+rVV10": {"on_each_member's_sign": {"agree": 3, "disagree": 0}, "on_each_pair's_order": {"agree": 3, "disagree": 0}, "mean_difference": 1.02, "mean_absolute_difference_as_percent_of_the_mean_size": 19.6, "mean_absolute_difference_in_changes_between_members_as_percent_of_their_mean_size": 50.2}}}, {"quantity": "the tetragonal phase's mean static permittivity", "methods_and_checks": ["DFT, for one domain at 0 K, from structures that the learned potential PET-MAD proposed. Each functional has its own relaxations. Against measurements, the static permittivity of stress-free cells in r²SCAN+rVV10 had errors of −31 to +145% (8 values) in HfO2 and its alloys and −11 to +27% (6 values) in ZrO2 and its alloys."], "members": [{"member": "n = 0 (Zr32O62)", "r²SCAN+rVV10": 47.7, "r²SCAN": 54.3, "PBEsol": 51.6, "LDA": 41.1, "HSE06": 50.4}, {"member": "n = 1 (Zr31SiO62)", "r²SCAN+rVV10": 39.7, "r²SCAN": 45.2, "PBEsol": 41.8, "LDA": 33.7, "HSE06": 42.7}, {"member": "n = 2 (Zr30Si2O62)", "r²SCAN+rVV10": 39.2, "r²SCAN": 45.4, "PBEsol": 41.4, "LDA": 34.4, "HSE06": 53.2}], "agreement": {"margin": 0.4, "all methods": {"on_each_member's_sign": {"agree": 3, "disagree": 0}, "on_each_pair's_order": {"agree": 1, "disagree": 2}}, "r²SCAN against r²SCAN+rVV10": {"on_each_member's_sign": {"agree": 3, "disagree": 0}, "on_each_pair's_order": {"agree": 2, "disagree": 0, "too_close_to_tell": 1}, "mean_difference": 6.1, "mean_absolute_difference_as_percent_of_the_mean_size": 14.5, "mean_absolute_difference_in_changes_between_members_as_percent_of_their_mean_size": 12.9}, "PBEsol against r²SCAN+rVV10": {"on_each_member's_sign": {"agree": 3, "disagree": 0}, "on_each_pair's_order": {"agree": 2, "disagree": 0, "too_close_to_tell": 1}, "mean_difference": 2.73, "mean_absolute_difference_as_percent_of_the_mean_size": 6.5, "mean_absolute_difference_in_changes_between_members_as_percent_of_their_mean_size": 21.2}, "LDA against r²SCAN+rVV10": {"on_each_member's_sign": {"agree": 3, "disagree": 0}, "on_each_pair's_order": {"agree": 2, "disagree": 1}, "mean_difference": -5.8, "mean_absolute_difference_as_percent_of_the_mean_size": 13.7, "mean_absolute_difference_in_changes_between_members_as_percent_of_their_mean_size": 21.2}, "HSE06 against r²SCAN+rVV10": {"on_each_member's_sign": {"agree": 3, "disagree": 0}, "on_each_pair's_order": {"agree": 1, "disagree": 2}, "mean_difference": 6.57, "mean_absolute_difference_as_percent_of_the_mean_size": 15.6, "mean_absolute_difference_in_changes_between_members_as_percent_of_their_mean_size": 132.9}}}, {"quantity": "the monoclinic phase's mean static permittivity", "methods_and_checks": ["DFT, for one domain at 0 K, from structures that the learned potential PET-MAD proposed. Each functional has its own relaxations. Against measurements, the static permittivity of stress-free cells in r²SCAN+rVV10 had errors of −31 to +145% (8 values) in HfO2 and its alloys and −11 to +27% (6 values) in ZrO2 and its alloys."], "members": [{"member": "n = 0 (Zr32O62)", "note": "Its own record lists a doubt. In LDA the monoclinic phase's gap is under 0.6 eV, where a functional's error in the gap can weigh heavily on the responses.", "r²SCAN+rVV10": 20.1, "r²SCAN": 20.4, "PBEsol": 21.2, "LDA": 20.2, "HSE06": 19.4}, {"member": "n = 1 (Zr31SiO62)", "r²SCAN+rVV10": 20.3, "r²SCAN": 20.5, "PBEsol": 21.3, "LDA": 20.3, "HSE06": 19.6}, {"member": "n = 2 (Zr30Si2O62)", "r²SCAN+rVV10": 20.0, "r²SCAN": 20.5, "PBEsol": 20.9, "LDA": 19.8, "HSE06": 19.8}], "agreement": {"margin": 0.2, "all methods": {"on_each_member's_sign": {"agree": 3, "disagree": 0}, "on_each_pair's_order": {"agree": 0, "disagree": 1, "too_close_to_tell": 2}}, "r²SCAN against r²SCAN+rVV10": {"on_each_member's_sign": {"agree": 3, "disagree": 0}, "on_each_pair's_order": {"agree": 0, "disagree": 0, "too_close_to_tell": 3}, "mean_difference": 0.333, "mean_absolute_difference_as_percent_of_the_mean_size": 1.7, "mean_absolute_difference_in_changes_between_members_as_percent_of_their_mean_size": 100.0}, "PBEsol against r²SCAN+rVV10": {"on_each_member's_sign": {"agree": 3, "disagree": 0}, "on_each_pair's_order": {"agree": 1, "disagree": 0, "too_close_to_tell": 2}, "mean_difference": 1.0, "mean_absolute_difference_as_percent_of_the_mean_size": 5.0, "mean_absolute_difference_in_changes_between_members_as_percent_of_their_mean_size": 66.7}, "LDA against r²SCAN+rVV10": {"on_each_member's_sign": {"agree": 3, "disagree": 0}, "on_each_pair's_order": {"agree": 1, "disagree": 0, "too_close_to_tell": 2}, "mean_difference": -0.0333, "mean_absolute_difference_as_percent_of_the_mean_size": 0.5, "mean_absolute_difference_in_changes_between_members_as_percent_of_their_mean_size": 100.0}, "HSE06 against r²SCAN+rVV10": {"on_each_member's_sign": {"agree": 3, "disagree": 0}, "on_each_pair's_order": {"agree": 0, "disagree": 0, "too_close_to_tell": 3}, "mean_difference": -0.533, "mean_absolute_difference_as_percent_of_the_mean_size": 2.6, "mean_absolute_difference_in_changes_between_members_as_percent_of_their_mean_size": 166.7}}}]}